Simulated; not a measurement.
{"formula": "Ni2ZrAl", "space_group": "Fm-3m", "property": "relaxed structure and ground state", "method": {"name": "r²SCANh", "program": "dft", "in_general": "The crystal is relaxed with density functional theory in a plane-wave PAW code, using r²SCANh, a hybrid of r²SCAN with a tenth of exact exchange, with spin. DFT starts from a learned potential's guess (PET-MAD or PET-OMat) where that lies near the starting structure, and from the starting structure too where the guess goes far. A few collinear magnetic orders are tried wherever a moment survives, and the relaxation keeps the starting symmetry unless such an order lowers it. All this is at 0 K, for perfectly ordered crystals, without zero-point energy, spin–orbit coupling, a Hubbard U or long-range dispersion forces. Here r²SCAN relaxes each crystal first and searches its magnetic orders. r²SCANh then relaxes it again on a coarser k-mesh, and its energy is corrected to the usual mesh by the change that r²SCAN shows between the two. That leaves an error of about 2 meV per atom in an insulator, and up to 20 in a metal. Where both functionals give a crystal no moments and a gap of over 0.15 eV, and r²SCAN shows that the coarser mesh displaces its structure, that is corrected in the same way.", "caveats": ["Elemental Ni's magnetic order and energy are in doubt, since its d orbitals have several states. In our tests in HSE06, a ferromagnet of lower symmetry lay 0.05 eV per atom below the cubic one that was compared.", "In a magnetic alloy or element, r²SCANh has several states of the d orbitals, and one of lower symmetry may lie below this one. In our tests in HSE06 one did in four of eight such metals, by 0.04 to 0.21 eV per atom."]}, "notes": ["In a magnetic alloy or element, r²SCANh has several states of the d orbitals, and one of lower symmetry may lie below this one. In our tests in HSE06 one did in four of eight such metals, by 0.04 to 0.21 eV per atom.", "r²SCANh began from r²SCAN's result, and ran on a coarser k-mesh. Its energy is corrected to the usual mesh by the change that r²SCAN shows between the two, which in a metal leaves it uncertain by 5 to 20 meV per atom.", "Elemental Ni's magnetic order and energy are in doubt, since its d orbitals have several states. In our tests in HSE06, a ferromagnet of lower symmetry lay 0.05 eV per atom below the cubic one that was compared."], "values": {"volume_Å3_per_atom": 14.01, "density_g_per_cm3": 6.98, "formation_energy_eV_per_atom": -0.629, "band_gap_eV": 0.0, "magnetic_order": "ferromagnetic", "net_spin_moment_μB_per_formula_unit": 0.9, "largest_atomic_spin_moment_μB": 0.39}, "structure": {"cell": {"a": 6.075}, "sites": [["Ni", "8c", 0.25, 0.25, 0.25], ["Zr", "4a", 0, 0, 0], ["Al", "4b", 0.5, 0.5, 0.5]], "relaxed_in": "r²SCANh", "starting_structure": "a calculated one from the Materials Project", "before_relaxation": {"space_group": "Fm-3m", "cell": {"a": 6.08}, "sites": [["Ni", "8c", 0.25, 0.25, 0.25], ["Zr", "4a", 0, 0, 0], ["Al", "4b", 0.5, 0.5, 0.5]]}}, "notes_on_the_results": {"notes": ["Relaxed Ni₂ZrAl: space group Fm-3m, 4 atoms in the primitive cell, 14.01 Å³ per atom, 6.98 g/cm³", "Neighbours: Ni has 4 Zr at 2.63 Å, 4 Al at 2.63 Å and 6 Ni at 3.04 Å. Zr has 8 Ni at 2.63 Å and 6 Al at 3.04 Å. Al has 8 Ni at 2.63 Å and 6 Zr at 3.04 Å.", "Formation energy: −0.629 eV per atom, from ferromagnetic fcc Ni (space group Fm-3m), ω-Zr (space group P6/mmm; r²SCANh puts this form 13 meV per atom lower than hcp Zr) and fcc Al (space group Fm-3m).", "Magnetism: ferromagnetic, with a net moment of 0.90 μB per formula unit (μ₀M = 0.187 T). The moments within atomic spheres, whose radii are about 0.4 of each atom's shortest bond and so grow with it, are Ni 0.39, Zr 0.07, Al 0.03 μB. r²SCAN gives smaller moments or none. These came from a start with parallel high spins in r²SCANh, which ended 9 meV per atom below its run from r²SCAN's state, before any atom moved. Opposed spins of that size weren't tried, so they may lie lower.", "r²SCAN had relaxed the crystal to 14.07 Å³ per atom.", "Band gap (r²SCANh): none, so it is a metal."]}, "run_times": {"this_calculation": ["r²SCAN single point, 21 runs: from 4 s (4 atoms, 7×7×7 k-mesh) to 16 s (8 atoms, 256 k-points, spin-polarised, light settings) on 4 vCPUs (AMD EPYC), summing to 2.9 min.", "r²SCAN relaxation, 2 runs (4 atoms, 4 steps): 7 s (9×9×9 k-mesh) and 13 s (16×16×16 k-mesh) on 4 vCPUs (AMD EPYC).", "r²SCANh single point, 3 runs (4 atoms, 7×7×7 k-mesh): from 19 s to 24 s (spin-polarised) on 16 vCPUs, summing to 65 s.", "r²SCANh relaxation, 2 runs (4 atoms, 7×7×7 k-mesh, 4 steps): 83 s and 1.8 min (spin-polarised) on 16 vCPUs (Intel Xeon).", "Together these used 81 vCPU-minutes."]}}